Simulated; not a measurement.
{"formula": "BaMn3(PO4)3", "space_group": "Imma", "property": "surface energy and band edges", "of": {"face": "(0 1 1)", "termination": "half a plane of MnO4, with 2 Mn at 0.67 Å beneath it as cut"}, "method": {"name": "r²SCAN on a slab, with HSE06 for the band edges that are marked so", "program": "dft", "known_error": "Magnets with a gap are untested, and on ten faces of other crystals ionisation energies were on average 0.8 eV too low in r²SCAN and 0.4 eV off in HSE06, and up to 1.7 and 1.1 too low."}, "notes": ["The slab was started in the crystal's magnetic order, and no other was tried at the face.", "The band edges given are the crystal's own.", "The surface stress is rough: in our test on one face of a metal, it went from 0.8 to 1.9 N/m with the mesh and the thickness.", "The moments are sizes, for each element's outermost atoms, however deep those lie. Each is within a sphere whose radius is about 0.4 of its atom's shortest bond, so a change in that bond at the face changes the value by that alone.", "The cut leaves half of one plane on each side, and a face that ends in a whole plane can have very different values.", "The cut breaks 13.7 Mn–O (1.98 to 2.22 Å) and 5.0 Ba–O (2.78 Å) bonds per nm², for the two new faces together.", "The slab's atoms weren't shaken in DFT, so any distortion that orders the orbitals at the face may have been missed. In our tests with a U on six faces whose ions have a choice of orbitals, shaking lowered two surface energies, by 12 and 23%.", "The slab is bare and stoichiometric. A learned potential (PET-OMat) chose its cut and starting positions, from which r²SCAN relaxed it, with its middle held. A reconstruction may have been missed.", "The remaining notes are on the crystal's structure and ground state.", "r²SCAN can choose the wrong magnetic order, or give one to a crystal that really has none."], "caution": "Some of these results are doubtful; see the notes after them.", "values": {"surface_energy_J_per_m2": 0.95, "ionisation_energy_eV": 5.59, "electron_affinity_eV": 5.43, "ionisation_energy_hse06_eV": 6.44, "electron_affinity_hse06_eV": 5.17, "work_function_eV": 5.47, "gap_at_face_eV": 0.0, "tensile_surface_stress_averaged_over_directions_N_per_m": -0.5, "outer_atoms_move_out_from_slab_middle_A": {"O": {"least": -0.04, "greatest": 0.2}, "Mn": -0.47}, "moment_within_spheres_of_topmost_atoms_μB": {"Mn": 3.88}, "their_moment_within_spheres_in_the_crystal_μB": {"Mn": 3.57}}, "structure": {"cell": {"a": 10.431, "b": 13.907, "c": 6.717}, "sites": [["Ba", "4e", 0, 0.25, 0.3884], ["Mn", "4a", 0, 0, 0], ["Mn", "8g", 0.25, 0.6319, 0.25], ["P", "4e", 0, 0.25, 0.9008], ["P", "8g", 0.25, 0.0702, 0.25], ["O", "8h", 0, 0.1593, 0.0279], ["O", "8i", 0.1185, 0.25, 0.7593], ["O", "16j", 0.1385, 0.003, 0.7993], ["O", "16j", 0.212, 0.1305, 0.4293]], "relaxed_in": "r²SCAN", "starting_structure": "a measured one from the Crystallography Open Database", "slab": {"atoms": 228, "thickness_A": 18.1, "surface_cell": {"a": 10.43, "b": 15.44, "gamma": 90.0}}}, "ground_state": {"method": "r²SCAN", "program": "dft", "energy_above_hull_meV_per_atom": 0, "magnetic_order": "antiferromagnetic"}, "notes_on_the_results": {"notes": ["The slab has no gap. That may be because its faces have states of their own, but also because its d or f electrons have filled other orbitals than in the crystal, so all its values are doubtful.", "HSE06 was run on a mesh that is coarse for a slab with no gap, so its band edges are less sure.", "In r²SCAN+U (U = 1.7 eV on Mn) the crystal has a gap of 0.34 eV. Here it's relaxed and cut without the U, which our slabs keep only for closed shells, or for magnets with a clear gap. The slab's d or f electrons may still have settled in other orbitals than the crystal's, which isn't checked directly.", "Another cut of this face, which the learned potential puts about as low or lower, wasn't calculated to the end or failed a check.", "The remaining notes are on the crystal's structure and ground state.", "Without a U, the gap in r²SCAN of a compound with moments on an open d shell can be several times too narrow."]}, "run_times": {"this_property": ["The learned potential PET-OMat, first guess at the structure, which DFT may not use (76 atoms): 18 s on 4 vCPUs (AMD EPYC).", "The learned potential PET-OMat, screening and relaxations of candidate slabs, 6 runs: from 9 s (at most 96 atoms) to 14 min (at most 200 atoms, 5 faces) on 16 vCPUs, summing to 30 min.", "r²SCAN relaxation in a fixed cell, 5 runs (spin-polarised, cell with vacuum): from 4.0 min (76 atoms, 12 k-points, 7 steps) to 21 min (152 atoms, 8 k-points, 7 steps) on 16 vCPUs, summing to 54 min.", "r²SCAN relaxation in a fixed cell, 4 runs (spin-polarised, cell with vacuum): from 10 min (152 atoms, 24 k-points, 5 steps) to 26 min (228 atoms, 18 k-points, 11 steps) on 32 vCPUs, summing to 67 min.", "r²SCAN single point, 12 runs (spin-polarised): from 53 s (76 atoms, 50 k-points) to 26 min (152 atoms, 24 k-points, cell with vacuum) on 16 vCPUs (Intel Xeon), summing to 77 min.", "r²SCAN single point, 6 runs (spin-polarised, cell with vacuum): from 13 min (152 atoms, 36 k-points) to 39 min (228 atoms, 36 k-points) on 32 vCPUs, summing to 2.2 h.", "HSE06 single point with band energies (76 atoms, 4 k-points, bands at 2 k-points, spin-polarised): 1.9 min on 32 vCPUs (Intel Xeon).", "r²SCAN single point with band energies, 2 runs (76 atoms, bands at 1 k-point, spin-polarised): 23 s (12 k-points) and 34 s (45 k-points) on 16 vCPUs (Intel Xeon).", "HSE06 single point (76 atoms, 6 k-points, spin-polarised, cell with vacuum): 14 min on 16 vCPUs (Intel Xeon).", "HSE06 single point, 2 runs (152 atoms, spin-polarised, cell with vacuum): 19 min (4 k-points) and 26 min (6 k-points) on 32 vCPUs (Intel Xeon).", "Together these used 177 vCPU-hours.", "These runs were for 5 cuts of its faces together."]}}